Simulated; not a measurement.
{"formula": "ZnIn2SnCl6", "space_group": "P1", "property": "refractive index and optical absorption", "method": {"name": "r²SCAN+rVV10 by independent particles, moved to HSE06's gap, without excitons, local fields, phonons or spin–orbit coupling", "program": "dft", "known_error": "In our tests on 54 crystals with direct gaps over 1.2 eV, it missed the refractive index measured below the gap by 3% on average, while Abbe numbers were about a quarter too high, and absorption near the edge was often only half the measured."}, "notes": ["The onsets share the error of HSE06's gap. In our tests on 31 oxides and halides of Zn, Cd, Ga, In, Ge, Sn or Sb, HSE06's gap was nearly always narrower than the measured one, by 0.55 eV on average.", "Coordinates of k are in the reciprocal axes of the conventional cell.", "The remaining notes are on the crystal's structure and ground state.", "The gap of a halide in r²SCAN+rVV10 is typically 25 to 35% too narrow, by our tests."], "caution": "Some of these results are doubtful; see the notes after them.", "values": {"refractive_index_at_long_wavelengths": 2.13, "electronic_permittivity": 4.55, "refractive_index_at_589_nm": 2.27, "refractive_index_at_589_nm_by_polarisation": {"at 27° from a": 2.16, "at 16° from b": 2.29, "at 34° from c": 2.37}, "birefringence_at_long_wavelengths": 0.131, "birefringence_at_589_nm": 0.206, "abbe_number": 9.4, "onset_of_direct_absorption_at_1_per_μm_eV": 3.18, "onset_above_band_gap_eV": 0.1, "onset_of_direct_absorption_at_10_per_μm_eV": 3.27, "direct_absorption_at_589_nm_per_μm": 0, "efficiency_of_an_ideal_solar_cell_0.5_μm_thick_by_direct_absorption_percent": 2.8}, "structure": {"cell": {"a": 6.398, "b": 8.257, "c": 7.109, "alpha": 54.06, "beta": 68.64, "gamma": 75.66}, "sites": [["Zn", "1a", 0, 0, 0], ["In", "1a", 0.2829, 0.2296, 0.2118], ["In", "1a", 0.7211, 0.7794, 0.78], ["Sn", "1a", 0.4403, 0.5126, 0.387], ["Cl", "1a", 0.1096, 0.3202, 0.802], ["Cl", "1a", 0.0912, 0.8542, 0.3519], ["Cl", "1a", 0.1971, 0.8543, 0.8009], ["Cl", "1a", 0.7014, 0.1981, 0.4279], ["Cl", "1a", 0.6056, 0.5278, 0.6399], ["Cl", "1a", 0.6303, 0.9917, 0.0719]], "relaxed_in": "r²SCAN+rVV10", "starting_structure": "a calculated one from the Alexandria database"}, "ground_state": {"method": "r²SCAN+rVV10", "program": "dft", "energy_above_hull_meV_per_atom": 58, "magnetic_order": "none"}, "notes_on_the_results": {"notes": ["Every transition is moved up by 0.45 eV, which makes the least direct gap 3.18 eV, as in HSE06. The band gap in HSE06 is 3.08 eV, and without phonons nothing is absorbed between the two.", "The transition across r²SCAN+rVV10's least direct gap, at a point near k = (0.49, 0.09, 0.21), is weak: its Kane energy 2|p|²/m is 0.99 eV, as a mean over polarisations. The first transition at that point whose mean Kane energy is 1 eV or more lies 0.61 eV higher. But absorption is strong just above that gap, so the transition across the least direct gap doesn't describe the edge.", "The polarisations' onsets lie close together: their spread, from where one reaches 1 per μm to where all do, is 0.07 eV.", "Up to 10 eV, the mean ε₂, smoothed by 0.1 eV, has peaks of 3.5 at 3.4 eV, 5.1 at 4.0 eV, 4.6 at 4.7 eV and 5.2 at 5.8 eV.", "Sunlight (AM1.5G) offers 1.4 mA/cm² above the band gap of 3.08 eV, of which a film 500 nm thick on a mirror, with no reflection at its front, absorbs 1.1 by direct transitions. With only the radiative loss of a perfect absorber with that gap, a film's efficiency would be 2.8%.", "Spin–orbit coupling, which is left out, narrows the least direct gap by 0.10 eV, and may move the onsets by as much.", "The remaining notes are on the crystal's structure and ground state.", "The crystal's relaxation moved far from the starting structure."]}, "run_times": {"this_property": ["HSE06 single point with band energies (10 atoms, 36 k-points, bands at 12 k-points): 36 s on 16 vCPUs (Intel Xeon).", "r²SCAN+rVV10 single point with independent-particle optics (10 atoms, 64 k-points, 98 bands, k·p interpolation between the k-points): 1.8 min on 4 vCPUs (Intel Xeon).", "r²SCAN+rVV10 single point with independent-particle optics (10 atoms, 64 k-points, 1 k-point for the optics, 22 empty bands): 93 s on 4 vCPUs (Intel Xeon).", "Together these used 23 vCPU-minutes."]}}